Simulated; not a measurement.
{"formula": "Rb3Au3Cl8", "space_group": "C2/c", "property": "Bader charges", "method": {"name": "r²SCAN+rVV10, with Bader's analysis of the density", "program": "our DFT code", "known_error": "In our tests on over 100 crystals, our DFT code's and VASP's mean charges of an element differed by 0.01 e in the median, and by about 0.3 e at most, in perchlorates, where our DFT code's match a calculation with all the electrons."}, "notes": ["Sites are numbered by element in the order of the structure's list, and are given only where an element's atoms differ by 0.05 e or more.", "A Bader charge is not an oxidation state: in a salt it's usually smaller, and in an alloy it also counts how the atoms share the space.", "Our own script averages the atoms' charges, and gives any maximum of the density on a bond between two like atoms of a non-metal or metalloid to those atoms.", "The values leave out spin–orbit coupling."], "caution": "The crystal's structure or ground state is in some doubt; see the notes after the results.", "values": {"mean_charges_e": {"Rb": 0.88, "Au": 0.51, "Cl": -0.52}, "charges_of_unlike_sites_e": {"Au1": 0.74, "Au2": 0.39, "Cl1": -0.57, "Cl2": -0.49, "Cl3": -0.47, "Cl4": -0.55}, "mean_basin_volumes_Å3": {"Rb": 28.0, "Au": 22.2, "Cl": 29.3}}, "structure": {"cell": {"a": 11.713, "b": 7.483, "c": 17.843, "beta": 99.93}, "sites": [["Rb", "4e", 0, 0.0147, 0.25], ["Rb", "8f", 0.1824, 0.5119, 0.5742], ["Au", "4a", 0, 0, 0], ["Au", "8f", 0.1099, 0.4966, 0.8049], ["Cl", "8f", 0.0365, 0.2909, 0.8801], ["Cl", "8f", 0.0661, 0.2226, 0.426], ["Cl", "8f", 0.1842, 0.0181, 0.0756], ["Cl", "8f", 0.2079, 0.3006, 0.2426]], "relaxed_in": "r²SCAN+rVV10", "starting_structure": "a measured one from the Crystallography Open Database"}, "ground_state": {"method": "r²SCAN+rVV10", "program": "our DFT code", "energy_above_hull_meV_per_atom": 0, "magnetic_order": "none"}, "notes_on_the_results": {"notes": ["The remaining notes are on the crystal's structure and ground state.", "Its volume ends 6% smaller than in the measured structure from which it began, which is beyond the usual error.", "In our tests on compounds of Rh, Ir, Pd, Pt or Au with oxygen or a halogen, so narrow a gap in r²SCAN+rVV10 was typically 45 to 65% narrower than HSE06's, which may itself be too wide."]}, "run_times": {"this_property": ["Our DFT code, r²SCAN+rVV10 single point with Bader charges (28 atoms, 64 k-points): 31 s on 16 vCPUs (AMD EPYC)."]}}